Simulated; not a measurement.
{"formula": "La5GaAl2", "space_group": "I4/mcm", "property": "electric field gradients and quadrupole couplings", "method": {"name": "r²SCAN", "program": "dft", "known_error": "These runs use the DFT code's usual PAW data, as the ground state did."}, "notes": ["The gradients are for atoms at rest. Vzz is the tensor's principal value of largest size. A coupling is the size of eQVzz/h, for the isotope's tabulated quadrupole moment Q (Stone, IAEA, INDC(NDS)-0833, 2021). A site's number counts its element's sites in the structure's order.", "The gradients are those of the magnetic state, whose order, uneven filling of the orbitals or slight distortion can give a site a gradient or an asymmetry that the structure's symmetry forbids. Where it makes a site's atoms differ, the largest is given. An NQR line leaves out the hyperfine field of that order, which would split it."], "caution": "Some of these results are doubtful; see the notes after them.", "values": {"sites": {"La1": {"Vzz_1e21_V_per_m2": 3.77, "asymmetry": 0.0, "isotope": "139La", "quadrupole_coupling_size_MHz": 18.8, "highest_NQR_line_MHz": 4.03}, "La2": {"Vzz_1e21_V_per_m2": 12.7, "asymmetry": 0.32, "isotope": "139La", "quadrupole_coupling_size_MHz": 63.4, "highest_NQR_line_MHz": 13.4}, "Ga": {"Vzz_1e21_V_per_m2": 0.33, "asymmetry": 0.0, "isotope": "69Ga", "quadrupole_coupling_size_MHz": 1.36, "highest_NQR_line_MHz": 0.678}, "Al": {"Vzz_1e21_V_per_m2": -1.34, "asymmetry": 0.38, "Vzz_axis": "at right angles to c", "isotope": "27Al", "quadrupole_coupling_size_MHz": 4.76, "highest_NQR_line_MHz": 1.39}}}, "structure": {"cell": {"a": 8.678, "c": 12.796}, "sites": [["La", "4c", 0, 0, 0], ["La", "16l", 0.1726, 0.6726, 0.1543], ["Ga", "4a", 0, 0, 0.25], ["Al", "8h", 0.3816, 0.8816, 0]], "relaxed_in": "r²SCAN", "starting_structure": "a calculated one from the Alexandria database"}, "ground_state": {"method": "r²SCAN", "program": "dft", "energy_above_hull_meV_per_atom": 33, "magnetic_order": "ferromagnetic"}, "notes_on_the_results": {"notes": ["At La1, La2 and Ga, a coarser mesh of k-points may change the gradient by up to a quarter, or by 0.04 × 10²¹ V/m² where it is small.", "The remaining notes are on the crystal's structure and ground state.", "The crystal's relaxation moved far from the starting structure.", "DFT often gives a metal weak moments that the real one lacks, so this one's may not be real."]}, "run_times": {"this_property": ["r²SCAN single point with electric field gradients (16 atoms, 432 k-points, spin-polarised): 17 min on 4 vCPUs (Intel Xeon).", "r²SCAN single point with electric field gradients on a coarser k-mesh as a check (16 atoms, 200 k-points, spin-polarised): 6.0 min on 4 vCPUs (Intel Xeon).", "Together these used 94 vCPU-minutes."]}}